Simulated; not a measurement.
{"formula": "AgV4Te8", "space_group": "F-43m", "property": "relaxed structure and formation energy", "method": {"name": "r²SCAN+rVV10", "program": "dft"}, "notes": ["A learned potential took the relaxation's first steps, and DFT finished it. No distortion of lower symmetry was looked for, except any that an order of spins or orbitals brings, so the crystal may be unstable against one.", "The values with spin–orbit coupling rest on a further run, with no atom moved and the spins started along c. All the others leave it out.", "The hull is built from a list of measured and predicted phases of these elements, in the same method. Most of those were relaxed by a learned potential and then loosely by DFT, which in a few left the potential's cell as it was.", "In our tests the cohesive energies of 22 transition metals missed by 0.4 eV per atom on average, and a compound carries its elements' errors in proportion.", "The states at the Fermi level are averaged over about 0.1 eV.", "A label such as Te1 counts that element's sites, in the structure's order.", "The formation energy is relative to fcc Ag, bcc V and trigonal Te.", "Our list of phases has no other structure of this formula, so none was compared.", "r²SCAN+rVV10 can give a metal moments that are too large, or that the real one lacks, and can choose the wrong order."], "caution": "Some of these results are doubtful; see the notes after them.", "structure": {"cell": {"a": 11.064}, "sites": [["Ag", "4a", 0, 0, 0], ["V", "16e", 0.3912, 0.3912, 0.3912], ["Te", "16e", 0.1397, 0.1397, 0.1397], ["Te", "16e", 0.6305, 0.6305, 0.6305]], "relaxed_in": "r²SCAN+rVV10", "before_relaxation": {"source": "a calculated one from the Alexandria database", "space_group": "F-43m", "cell": {"a": 11.122}, "sites": [["Ag", "4a", 0, 0, 0], ["V", "16e", 0.392, 0.392, 0.392], ["Te", "16e", 0.1407, 0.1407, 0.1407], ["Te", "16e", 0.6308, 0.6308, 0.6308]]}}, "values": {"formation_energy_eV_per_atom": -0.434, "energy_above_hull_meV_per_atom": 71, "cohesive_energy_eV_per_atom": 3.74, "band_gap_eV": 0.0, "states_at_fermi_level_per_eV_per_atom": 0.24, "unenhanced_sommerfeld_coefficient_mJ_per_K2_per_mol_of_atoms": 0.57, "density_g_per_cm3": 6.53, "volume_Å3_per_atom": 26.04, "magnetic_order": "ferromagnetic", "kind_of_order_is_decided_in_this_method": true, "net_moment_μB_per_formula_unit": 6.98, "formation_energy_with_spin_orbit_eV_per_atom": -0.431, "band_gap_with_spin_orbit_eV": 0.0, "states_at_fermi_level_with_spin_orbit_per_eV_per_atom": 0.26, "dimensions_of_bonding": 3, "is_polar": false, "nearest_neighbours_Å": {"V–Te": 2.67, "Ag–Te": 2.68}, "neighbours": {"Ag": "4 Te at 2.68 Å [AgTe₄ tetrahedron]", "V": "6 Te (3 at 2.67 and 3 at 2.82 Å) [VTe₆ octahedron, angles 75 to 100°]", "Te1": "1 Ag at 2.68 Å and 3 V at 2.82 Å", "Te2": "3 V at 2.67 Å"}, "shortest_distances_of_other_pairs_Å": {"V–V": 3.41}, "lowest_mixture_of_other_formulas": [{"formula": "VTe2", "space_group": "Pa-3", "share_of_atoms": 0.923, "formation_energy_eV_per_atom": -0.547, "structure_is_by_analogy": true}, {"formula": "Ag", "share_of_atoms": 0.077}], "energy_above_that_mixture_meV_per_atom": 71}, "notes_on_the_results": {"notes": ["Through its 4 Te, Ag shares corners with 12 V. Through its 6 Te, V shares edges with 6 V, and corners with 3 Ag.", "The relaxed crystal is itself among the listed phases, one from Alexandria.", "The V ions lie on a symmetry axis and, by a rough count from the net moment, may have their d level partly filled, and no run started from a Jahn–Teller distortion that alternates from ion to ion. So r²SCAN+rVV10 could have missed a gap that needs such a distortion, or an order of the orbitals or charges."], "on_the_method": {"known_error": "On compounds with a large volume per atom in our tests, it missed measured formation enthalpies by 0.06 eV per atom and volumes by 1.7% on average. Its competing phases and elements may have used any of our builds. Put on one zero, their energies agreed within 0.13 meV per atom in nine of ten, but about one magnetic run in fifty ended in another state."}}, "run_times": {"relaxation_and_ground_state": ["The learned potential PET-OMat, first guess at the structure, which DFT may not use (13 atoms): 8 s on 4 vCPUs (Intel Xeon).", "r²SCAN+rVV10 single point, 4 runs (13 atoms): from 11 s (5×5×5 k-mesh, light settings) to 18 s (128 k-points, spin-polarised, light settings) on 4 vCPUs (AMD EPYC), summing to 61 s.", "r²SCAN+rVV10 single point, 7 runs (spin-polarised): from 13 s (13 atoms, 5×5×5 k-mesh, light settings) to 36 s (26 atoms, 196 k-points) on 16 vCPUs (AMD EPYC), summing to 2.5 min.", "r²SCAN+rVV10 relaxation, 2 runs (spin-polarised, 5 steps): 16 s (13 atoms, 5×5×5 k-mesh) and 34 s (26 atoms, 64 k-points) on 16 vCPUs (AMD EPYC).", "r²SCAN+rVV10 single point with band energies, 2 runs (13 atoms, 7×7×7 k-mesh, spin-polarised): 18 s (bands at 9 k-points) and 29 s (bands at 47 k-points) on 16 vCPUs (AMD EPYC).", "r²SCAN+rVV10 single point with density of states (13 atoms, 4×4×4 k-mesh, 8×8×8 k-mesh for the density of states, spin-polarised): 17 s on 16 vCPUs (AMD EPYC).", "r²SCAN+rVV10+SOC single point with density of states (13 atoms, 4×4×4 k-mesh, 8×8×8 k-mesh for the density of states): 93 s on 16 vCPUs (Intel Xeon).", "Together these used 1.7 vCPU-hours."]}}